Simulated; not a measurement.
{"formula": "TlEuI3", "space_group": "Cmcm", "property": "magnetic ground state among collinear orders", "method": {"name": "r²SCAN+rVV10", "program": "dft", "known_error": "On compounds whose moments are Eu's in our tests, it told rightly whether a magnet has a net moment or is an antiferromagnet in 40 of 65, gave a net moment to 25 of the 51 antiferromagnets, and gave moments to all 6 that have no magnetic order. Its competing phases and elements may have used any of our builds. Put on one zero, their energies agreed within 0.13 meV per atom in nine of ten, but about one magnetic run in fifty ended in another state."}, "notes": ["The moments are spins alone, and a site's is that within a sphere whose radius is about 0.4 of its atom's shortest bond.", "The values with spin–orbit coupling rest on a further run, with no atom moved and the spins started along c. All the others leave it out.", "r²SCAN can make the volume of a compound of divalent Eu 5% too small.", "r²SCAN puts europium's filled 4f states too high, so the real gap may be much wider than r²SCAN's.", "The ground state's two gaps alone don't show whether spin–orbit coupling has inverted the bands.", "With spin–orbit coupling a gap in r²SCAN+rVV10 is usually too narrow, unless the bands are inverted, so it needn't be nearer the real one than the gap without."], "caution": "Some of these results are doubtful; see the notes after them.", "values": {"magnetic_order": "ferromagnetic", "kind_of_order_is_decided_in_this_method": false, "net_moment_μB_per_formula_unit": 7.0, "magnetisation_T": 0.4, "site_moments_μB": {"Eu": 6.92}, "with_spin_orbit": {"sizes_of_spin_moments_μB": {"Eu": 6.9}, "net_spin_moment_μB_per_formula_unit": 6.98}, "without_it_on_the_same_k_points": {"sizes_of_spin_moments_μB": {"Eu": 6.92}, "net_spin_moment_μB_per_formula_unit": 7.0}, "list_of_orders": [{"order": "parallel spins", "energy_meV_per_magnetic_atom": 0}, {"order": "spins opposed in none of the Eu–Eu pairs at 4.64 Å, none at 5.90 Å and all at 7.86 Å", "energy_meV_per_magnetic_atom": 0.0}, {"order": "spins opposed in none of the Eu–Eu pairs at 4.64 Å, half at 5.90 Å and none at 7.86 Å", "energy_meV_per_magnetic_atom": 0.3}, {"order": "spins opposed in none of the Eu–Eu pairs at 4.64 Å, half at 5.90 Å and all at 7.86 Å", "energy_meV_per_magnetic_atom": 0.4}, {"order": "spins opposed in all of the Eu–Eu pairs at 4.64 Å, none at 5.90 Å and half at 7.86 Å", "energy_meV_per_magnetic_atom": 2.8}]}, "structure": {"cell": {"a": 4.643, "b": 15.025, "c": 11.804}, "sites": [["Tl", "4c", 0, 0.2499, 0.25], ["Eu", "4a", 0, 0, 0], ["I", "4c", 0, 0.919, 0.25], ["I", "8f", 0, 0.3578, 0.5593]], "relaxed_in": "r²SCAN+rVV10", "starting_structure": "a calculated one, made by putting other elements into a structure from the Materials Project or the Crystallography Open Database and relaxing it with the learned potential PET-OMat"}, "ground_state": {"method": "r²SCAN+rVV10", "program": "dft", "energy_above_hull_meV_per_atom": 0}, "notes_on_the_results": {"notes": ["By their coarse meshes of k-points, the list's energies can be several meV off.", "The magnetic order is undecided, since the lowest states are too close to rank with confidence. One of them has opposed spins and no net moment, and the values are for another.", "This is the lowest state found from ten collinear starts. The list's distances and energies, per Eu, are from rougher runs with fewer k-points, on the structure relaxed from parallel spins. With the full k-points, and relaxed only where that promised a gain, the best other state lies 0.1 meV per Eu higher. The gap depends on the order: in r²SCAN+rVV10 and on the same k-points, another state, with opposed spins and no net moment, has a gap that is 0.10 eV wider. In the rougher runs, an opposed order at +3.4 meV per Eu has a gap in r²SCAN+rVV10 that is 0.18 eV wider than parallel spins'. The list leaves out further states, from +0.7 up."]}}